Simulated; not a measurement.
{"formula": "HgAlCl5", "space_group": "P-1", "property": "orbital make-up of the electronic states", "method": {"name": "r²SCAN+rVV10, with Löwdin's projections of the states", "program": "our DFT code", "known_error": "In our tests on 61 crystals, our DFT code and VASP agreed within 0.05 eV on a centre and 1 point on a share nine times in ten, but another choice of orbitals often changes a share by 10 to 60% of itself, and typically moves a centre by 0.1 eV, or by 0.3 for an early metal's d and 0.7 for a metal's p."}, "notes": ["Our DFT code projects the states on free atoms' orbitals, made orthogonal by Löwdin's method, and our own script averages over energy, so counts and shares are approximate.", "A shell's centre is the mean energy of the middle 80% of its filled states, over all its element's atoms, and its marks are the means around their 10% and 90% points. Its count includes its share of the bonds, so a formally empty shell has one too.", "Energies are from the valence-band top, and states are counted down to −17 eV. A shell may have gaps between its marks, so its centre is a mean and needn't be a level. Weight in a distant band can pull a mark far out, and the centre too.", "The shares of the highest filled and the lowest empty state are means over any states that are degenerate with them. Those within 0.3 eV can differ, since a flatter band nearby can outweigh that state.", "These states are calculated without spin–orbit coupling, which would split Hg 5d.", "The remaining notes are on the crystal's structure and ground state.", "The gap of a halide in r²SCAN+rVV10 is typically 25 to 35% too narrow, by our tests."], "caution": "Some of these results are doubtful; see the notes after them.", "structure": {"cell": {"a": 6.603, "b": 7.217, "c": 9.297, "alpha": 111.62, "beta": 107.08, "gamma": 86.89}, "sites": [["Hg", "1a", 0, 0, 0], ["Hg", "1b", 0, 0, 0.5], ["Al", "2i", 0.4489, 0.6275, 0.2731], ["Cl", "2i", 0.1341, 0.9385, 0.7799], ["Cl", "2i", 0.2053, 0.3649, 0.6394], ["Cl", "2i", 0.3539, 0.748, 0.0886], ["Cl", "2i", 0.3328, 0.3283, 0.1976], ["Cl", "2i", 0.3523, 0.8013, 0.4863]], "relaxed_in": "r²SCAN+rVV10", "starting_structure": "a calculated one from the Alexandria database"}, "values": {"filled_shells": {"Hg 5d": {"electrons_per_atom": 9.9, "centre_eV": -5.19, "lower_mark_eV": -5.9, "upper_mark_eV": -3.5}, "Al 3p": {"electrons_per_atom": 1.4, "centre_eV": null, "lower_mark_eV": null, "upper_mark_eV": -1.7}, "Cl 3p": {"electrons_per_atom": 5.5, "centre_eV": -1.57, "lower_mark_eV": -4.0, "upper_mark_eV": -0.4}}, "shares_within_0.3_eV_of_the_valence_band_top_percent": {"Cl 3p": 92, "Hg 5d": 6, "the rest": 2}, "shares_within_0.3_eV_of_the_conduction_band_bottom_percent": {"Cl 3p": 29, "Al 3p": 2, "Hg 5d": 1, "the rest": 68}, "shares_of_the_highest_filled_state_percent": {"Cl 3p": 89, "Hg 5d": 8, "the rest": 3}, "shares_of_the_lowest_empty_state_percent": {"Cl 3p": 27, "Hg 5d": 1, "Al 3p": 1, "the rest": 70}}, "ground_state": {"method": "r²SCAN+rVV10", "program": "our DFT code", "energy_above_hull_meV_per_atom": 54, "magnetic_order": "none"}, "notes_on_the_results": {"notes": ["Part of Al 3p lies far down, among the s bands, which pull its lower mark down to −14.2 eV, and can pull its centre too, which comes out at −7.47 eV, so neither is given as a value.", "The rest of the states lies in shells that aren't named, such as most elements' outer s, or in no orbital, as between the atoms. At the conduction-band bottom it is so large that the named shells are a poor description. Most metals' empty p shells aren't projected on, so their neighbours' counts and shares take in part of that weight.", "The remaining notes are on the crystal's structure and ground state.", "The crystal's relaxation moved far from the starting structure."]}, "run_times": {"this_property": ["Our DFT code, r²SCAN+rVV10 single point with density of states (14 atoms, 48 k-points, 567-point k-mesh for the density of states): 52 s on 16 vCPUs (Intel Xeon)."]}}